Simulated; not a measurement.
{"property": "capture of carriers at a defect's level", "host": "Hf₀.₅Zr₀.₅O₂ in hafnia's polar orthorhombic form, with Hf and Zr in alternate (001) planes", "formula": "HfZrO4", "space_group": "Pc", "defect": "Sb on a site of Hf", "symbol": "Sb_Hf", "level": "(-4/-5)", "series": ["Capture at the levels of Sb_Hf in Hf₀.₅Zr₀.₅O₂ in hafnia's polar orthorhombic form, with Hf and Zr in alternate (001) planes", "Capture at the (-4/-5) level of Sb_Hf in Hf₀.₅Zr₀.₅O₂ in hafnia's polar orthorhombic form, with Hf and Zr in alternate (001) planes, alone and with a neighbouring defect", "Capture at the (-4/-5) level of defects on a site of Hf in Hf₀.₅Zr₀.₅O₂ in hafnia's polar orthorhombic form, with Hf and Zr in alternate (001) planes", "Capture at the (-4/-5) level of Sb on a cation's site, in several hosts"], "method": "Every value is calculated by DFT, and not measured, in our plane-wave PAW DFT code. Each is under its method's name: the screened hybrid HSE06; DD-r²SCAN, which is r²SCAN with a share of 1/ε∞ = 0.205 of unscreened exact exchange; the middle-range hybrid HISS; or plain r²SCAN, whose gap is too narrow. The cell has 144 sites, on r²SCAN's lattice, with one mean-value k-point and smooth cutoffs centred on 510 eV (HSE06 and HISS) and 540 eV (DD-r²SCAN and r²SCAN). Each charge's start came from a search of many sites, shapes and spins in r²SCAN and HSE06. HSE06 relaxed those starts. To find two states that a downhill path joins, one charge's structure is then given the other charge and relaxed. Each method relaxed both states at those spins, and followed each along the line through the minima, with closed shells kept unpolarised. Lower electronic states were searched for at both minima's structures, and not at the other points. The points take a looser SCF tolerance than the default, which moved a test's energy by under 0.2 meV. Where the carrier leaves its orbital on the defect, the difference of the two curves is extended as a straight line. Levels have Kumagai and Oba's correction (Phys. Rev. B 89, 195205), and count from that method's own band edges. The ions beyond the cell are added, as a second vibration that a point charge displaces, to the relaxation energies, Huang–Rhys factors, light, barriers and cross-sections. Cross-sections follow Alkauskas, Yan and Van de Walle (Phys. Rev. B 90, 075202), on each method's anharmonic curves. All take HSE06's electron–phonon coupling with the bands within 26 meV of the edge, uncorrected for the cell's charge, and a point charge's Sommerfeld factor at HSE06's harmonic mean mass. That analysis is by our own code. There is no spin–orbit coupling, dispersion term, vibrational entropy or narrowing of the gap by vibrations.", "lab_check": {"result": "This kind missed most of the marks that were set before it was compared with measurements. Only its levels passed. The figures are HSE06's, mostly for Si, Ge and GaN, and no gate oxide or silicon nitride was checked.", "levels": "Passed in HSE06 and DD-r²SCAN, and missed in the other two. 55 of 57 were found, and missed by 0.13 eV on average (10% of the gap), and by up to 0.67. DD-r²SCAN's missed by 0.13, HISS's by 0.18 and r²SCAN's by 0.28. Differences within a host missed by 0.14 eV, which is 90% of their mean size, though those over 0.2 eV had the right sign in 93% of pairs. The only three in oxides (Ga₂O₃ and ZnO) were all about 0.4 eV too shallow (34 to 71% of their depth). HSE06's gaps of GaN and AlN are 8% too narrow, and the other hybrids' 5 to 16% too wide. Oxides' gaps may be further off.", "relaxation_energies": "Missed. 20 were too large by 0.17 eV on average (53% of the measured mean), as an offset and not a factor, and the other hybrids' were larger still. In GaN about 0.07 eV of that comes from how the measured ones are defined. Changes within a host were good to 28%, and those over 0.1 eV had the right sign in 96% of pairs. Ten phonon energies were 37% too low, largely as they leave out the ions beyond the cell.", "light": "Missed. All 16 energies were too low, by 0.45 eV on average (17%; DD-r²SCAN's missed by 12% and HISS's by 11%) and by up to 1.3 in ZnO, though changes over 0.2 eV within a host all had the right sign. Ten widths in GaN were within 11% on average, but their order was unreliable.", "cross_sections": "Missed badly. 30 of 44 got a value. The 16 that release under three times their relaxation energy were off by a median factor of 10, and by up to 10⁵. The other 14 were off by a median factor of about 6,000, and by up to 10¹⁰ or more, nearly all too low, as were all 7 at attractive centres.", "barriers": "Missed. The cross-sections' own had a value for only 11, which missed by 0.02 eV on average, or as much as their size. Of the 16 classical barriers on the curves, 8 were under 0.1 eV, and the rest were 0.12 to 2.3 eV. So a high barrier or a small cross-section here doesn't show that the real capture is slow."}, "known_error": "A random sample, of 69 levels of 25 defects, was repeated in HSE06 in a cell about twice as large, at one k-point. In gaps over 2 eV the levels moved by 0.3% of the gap on average, the relaxation energies by 1.5% of their mean and the barriers by 5% of theirs. In narrower gaps those were 1.3%, 7% and 27%, the last mostly in a few cases. Cross-sections typically moved under twofold, but at worst by over 10⁵ (in Ge). By the later, fuller set of those repeats, about one in nine distances between the minima, and one in seven Huang–Rhys factors, moved by 10% or more. Searching 26 crossings in all coordinates changed their barriers by about 20% of their mean, and lowered 5 by over 0.1 eV. In a small cell, VASP's HSE06 repeated 172 sums of the two relaxation energies to 0.3% of their mean in the wider gaps, and to 0.5% in the narrower. In one more it ended in another electronic state, and was 55% higher. A barrier that rests on an extended curve is rough. Searching 47 defects again, with three times the random moves, found a state that was over 0.1 eV lower at 5 of their 154 stable charges (3%), all in oxides.", "definitions": "Q is the mass-weighted distance along the straight line from the higher charge's minimum (x = 0) to the lower's (x = 1). A charge's relaxation energy is its energy at the other's structure above its own minimum. Its phonon energy is from the cell's curvature along Q about that minimum, and its Huang–Rhys factor counts the phonons in its relaxation. A barrier on the curves is the least classical energy at which the two states meet, with the carrier at its band's edge. Tunnelling or a crossing off the line can make a real activation energy far lower, and a repulsive centre's field adds to it. Marcus's is (released − λ)²/4λ, for the mean relaxation energy λ, where the two are within twofold. A capture is inverted if it releases more than the final charge's relaxation energy. Light's energies are vertical ones, between the level and that band's edge. They're given where they lie in the gap and both charges keep the carrier on the defect, and don't show that it glows. A width is at half height, for a Gaussian. It takes one vibration along the line for all those in the cell, and so is narrower than they would give wherever soft and stiff ones both take part. A cross-section is for direct capture by many phonons alone, into one final structure, and is the coefficient over √(3kT/m), with the density-of-states mass. It leaves out capture through excited or hydrogen-like states, other vibrations, Auger capture and light, so a real one can be far larger. The carrier is taken to be in its band, though many oxides trap holes by themselves. A host's atom between the sites, with an empty site beside it, has sometimes just swung aside by about 1 Å, with its bonds whole. A small v is a vacancy.", "notes_with_values_in_HSE06_unless_they_name_another_method": ["In this host HSE06 traps a hole with no defect, about 0.35 eV from its band's edge. So a defect binds one only by as much as its level is deeper than that.", "Some of these results are doubtful; see the notes after them."], "band_gap_eV": {"HSE06": 5.62, "DD-r²SCAN": 6.33, "HISS": 6.49, "r²SCAN": 4.47}, "level_above_valence_band_eV": {"HSE06": 4.85, "DD-r²SCAN": 5.24, "HISS": 5.48, "r²SCAN": 4.13}, "distance_between_the_minima_u½Å": {"HSE06": 5.16, "DD-r²SCAN": 5.19, "HISS": 5.22, "r²SCAN": 5.08}, "longest_move_of_an_atom_Å": {"HSE06": 0.51, "DD-r²SCAN": 0.53, "HISS": 0.54, "r²SCAN": 0.5}, "part_of_each_relaxation_energy_from_ions_beyond_the_cell_eV": 0.29, "states": [{"charge": -4, "net_spin_μB": 1, "structure_in_HSE06": "One O lies between the sites, with 2 Zr at 2.05 to 2.07 Å, 1 Hf at 2.28 Å, 3 O at 2.43 to 2.52 Å and 1 Sb at 2.52 Å. One Sb lies 0.78 Å from a 7-fold site of Hf, with 5 O at 2.13 to 2.76 Å. A 3-fold site of O is empty, 1.06 Å from the O and 1.58 Å from the Sb. Those two atoms are 2.52 Å apart.", "relaxation_energy_eV": {"HSE06": 1.26, "DD-r²SCAN": 1.29, "HISS": 1.33, "r²SCAN": 1.19}, "phonon_energy_meV": {"HSE06": 21, "DD-r²SCAN": 22, "HISS": 23, "r²SCAN": 21}, "Huang_Rhys_factor": {"HSE06": 49.0, "DD-r²SCAN": 48.0, "HISS": 50.0, "r²SCAN": 47.0}}, {"charge": -5, "net_spin_μB": 0, "structure_in_HSE06": "One Sb lies 0.91 Å from a 7-fold site of Hf, with 5 O at 2.21 to 2.84 Å, 1 Hf at 2.88 Å and 1 Zr at 2.94 Å. Of the host's other atoms, these have drawn together: O–Zr from 3.23 to 2.50 Å, Zr–O from 3.23 to 2.25 Å and O–Hf from 3.44 to 2.39 Å.", "relaxation_energy_eV": {"HSE06": 1.11, "DD-r²SCAN": 1.17, "HISS": 1.26, "r²SCAN": 0.96}, "phonon_energy_meV": {"HSE06": 24, "DD-r²SCAN": 24, "HISS": 25, "r²SCAN": 22}, "Huang_Rhys_factor": {"HSE06": 38.0, "DD-r²SCAN": 40.0, "HISS": 42.0, "r²SCAN": 34.0}}], "electron_capture": {"reaction": "Sb_Hf(-4) + e⁻ → Sb_Hf(-5)", "centre": "repulsive", "energy_released_eV": {"HSE06": 0.77, "DD-r²SCAN": 1.09, "HISS": 1.01, "r²SCAN": 0.34}, "barrier_on_the_curves_eV": {"HSE06": 0.04, "DD-r²SCAN": 0.0, "HISS": 0.02}, "Marcus's_barrier_eV": {"HSE06": 0.04, "DD-r²SCAN": 0.0, "HISS": 0.02, "r²SCAN": 0.13}, "absorbed_light_that_frees_the_carrier_eV": {"HSE06": 2.04, "DD-r²SCAN": 2.38, "HISS": 2.34, "r²SCAN": 1.53}, "doubts_on_the_cross_section": "A point charge overstates the repulsion of so heavy or weakly screened a carrier.", "direct_multiphonon_cross_section_at_300_K_cm²": {"HSE06": 3e-21, "DD-r²SCAN": 1.1e-20, "HISS": 5.8e-21, "r²SCAN": 4e-23}, "its_range_among_the_hybrids_in_decades": 0.6, "in_HSE06": {"coupling_eV_per_u½Å": 0.013, "coupling_taken_at": "Sb_Hf(-5)", "Sommerfeld_factor_at_300_K": 7.9e-07, "coefficient_at_300_K_cm³_per_s": 2.6e-14, "cross_section_cm²": {"150 K": 3.4e-23, "450 K": 2.5e-20}, "its_activation_energy_near_300_K_eV": 0.15}}, "hole_capture": {"reaction": "Sb_Hf(-5) + h⁺ → Sb_Hf(-4)", "centre": "attractive", "energy_released_eV": {"HSE06": 4.85, "DD-r²SCAN": 5.24, "HISS": 5.48, "r²SCAN": 4.13}, "barrier_rests_on_an_extended_curve_in": "HSE06, DD-r²SCAN, HISS and r²SCAN", "barrier_on_the_curves_eV": {"HSE06": "over 2.5", "DD-r²SCAN": "over 2.5", "HISS": "over 2.5", "r²SCAN": "over 2.5"}, "Marcus's_barrier_eV": {"HSE06": "over 2.5", "DD-r²SCAN": "over 2.5", "HISS": "over 2.5", "r²SCAN": 2.16}, "emitted_light_eV": {"HSE06": 3.58, "DD-r²SCAN": 3.95, "HISS": 4.15, "r²SCAN": 2.94}, "its_width_at_0_K_eV": {"HSE06": 0.43, "r²SCAN": 0.43}, "doubts_on_the_cross_section": "In HSE06 the capture releases over three times its relaxation energy, where one vibration gives far too little, and other routes usually take over. An attractive centre often captures much faster through its hydrogen-like states.", "direct_multiphonon_cross_section_at_300_K_cm²": {"HSE06": "under 1e-24", "DD-r²SCAN": "under 1e-24", "HISS": "under 1e-24", "r²SCAN": "under 1e-24"}, "in_HSE06": {"coupling_eV_per_u½Å": 0.0032, "coupling_taken_at": "Sb_Hf(-4)", "Sommerfeld_factor_at_300_K": 45.0}}, "agreement_between_methods": {"the_level_lies": {"in the gap's upper half": "HSE06, DD-r²SCAN, HISS and r²SCAN"}, "the_lower_barrier_on_the_curves_is": {"the electron's": "HSE06, DD-r²SCAN, HISS and r²SCAN"}, "the_electron's_capture_is": {"not inverted": "HSE06, DD-r²SCAN, HISS and r²SCAN"}, "the_hole's_capture_is": {"inverted": "HSE06, DD-r²SCAN, HISS and r²SCAN"}, "range_of_λ_among_the_hybrids_as_percent_of_its_mean": 9}, "atoms_in_HSE06": {"orbital_that_takes_the_carrier": "By Löwdin's projections at x = 0.4 and one k-point, which can make like atoms differ, it has 31% on Sb1 (mostly p), 19% on Zr2 (mostly d), 10% on Zr1 (mostly d) and 8% on Hf2 (mostly d), and 3% on the half of the atoms that is furthest from the defect.", "bonds_and_near_distances_that_change_most_Å_from_-4_to_-5": ["Zr4–O2 2.980 → 2.254", "O2–Sb1 2.129 → 2.610", "O3–Zr3 2.906 → 2.495", "Hf3–O11 3.247 → 2.994", "O1–Sb1 2.518 → 2.317", "Zr4–O12 2.309 → 2.504"], "columns": "atom | place at x = 0, in Å from the defect's middle | move to x = 1, in Å | moments at x = 0 and 1, in μB | Bader charges likewise", "nearest_atoms": ["Sb1 | -0.10 -0.10 -1.35 | 0.12 0.05 0.09 | 0.26 0.00 | 0.70 0.11", "O1 | -0.04 -0.12 1.17 | -0.02 0.03 -0.11 | 0.01 0.00 | -1.36 -1.35", "Zr1 | -0.66 1.84 0.92 | -0.03 0.04 0.00 | 0.12 0.00 | 2.53 2.53", "Zr2 | 1.87 -0.83 0.95 | -0.01 0.03 -0.05 | 0.23 0.00 | 2.55 2.53", "O2 | -1.43 0.98 -2.62 | -0.36 -0.18 -0.33 | 0.05 0.00 | -1.35 -1.36", "O3 | 1.38 0.48 -2.77 | -0.18 0.20 -0.20 | 0.04 0.00 | -1.36 -1.37", "Hf1 | -0.33 -0.73 3.35 | 0.00 0.00 0.00 | 0.00 0.00 | 2.76 2.76", "O4 | -1.26 1.03 2.93 | 0.01 -0.01 -0.02 | 0.00 0.00 | -1.37 -1.37", "O5 | 1.55 0.12 3.03 | -0.03 0.02 -0.07 | 0.00 0.00 | -1.37 -1.37", "O6 | 0.71 -2.27 2.26 | -0.02 0.04 -0.02 | 0.00 0.00 | -1.38 -1.38", "O7 | 2.73 0.97 0.34 | 0.05 0.03 0.05 | 0.03 0.00 | -1.41 -1.40", "O8 | -2.48 0.92 0.17 | -0.07 0.04 0.09 | 0.03 0.00 | -1.38 -1.39", "O9 | -1.96 -1.77 2.21 | 0.00 0.01 0.00 | 0.00 0.00 | -1.38 -1.39", "O10 | 0.95 -2.38 -0.21 | -0.01 -0.07 0.02 | 0.04 0.00 | -1.36 -1.36", "Hf2 | 2.19 1.88 -1.51 | 0.00 -0.05 0.04 | 0.04 0.00 | 2.63 2.56", "Zr3 | -0.69 1.92 -4.23 | 0.05 -0.07 0.03 | 0.01 0.00 | 2.71 2.71", "Zr4 | -3.31 -0.75 -4.15 | 0.09 0.17 0.15 | 0.00 0.00 | 2.72 2.72", "O11 | -2.48 0.91 -4.99 | 0.07 -0.12 -0.26 | 0.00 0.00 | -1.37 -1.35", "O12 | -1.73 -1.76 -5.49 | 0.07 -0.07 -0.01 | 0.00 0.00 | -1.39 -1.39", "Hf3 | -0.37 -0.79 -6.78 | -0.03 0.00 -0.03 | 0.00 0.00 | 2.76 2.76"]}, "curves_in_HSE06": {"columns": "x | Q in u½Å | the cell's energy in eV above its own minimum, of Sb_Hf(-4) | of Sb_Hf(-5). Brackets mark a point that the curve leaves out, as one charge's electrons are changing their state there or before it, and a dash one that wasn't obtained.", "points": ["-1.07 | -5.50 | 2.602 | –", "-0.82 | -4.21 | 1.422 | (2.868)", "-0.57 | -2.95 | 0.635 | (2.021)", "-0.34 | -1.73 | 0.197 | 1.415", "0.00 | 0.00 | 0.000 | 0.823", "0.20 | 1.03 | 0.052 | 0.569", "0.40 | 2.06 | 0.188 | 0.360", "0.60 | 3.09 | 0.387 | 0.186", "0.80 | 4.13 | 0.644 | 0.056", "1.00 | 5.16 | 0.975 | 0.000", "1.33 | 6.88 | (1.549) | 0.275", "1.47 | 7.58 | – | 0.643", "1.64 | 8.46 | – | 1.466", "1.79 | 9.22 | – | 2.679"]}, "host_crystal": {"primitive_cell_Å": ["0.0000 5.0511 0.0000", "-0.0077 0.0000 5.0781", "5.2654 0.0000 -0.0080"], "supercell_matrix": [[-2, 1, -1], [1, -2, -1], [-1, -2, 1]], "nearest_image_Å": 12.5, "means_over_directions_in_r²SCAN": {"optical_permittivity": 4.88, "static_permittivity": 23.6, "mean_longitudinal_optical_phonon_meV": 83}, "masses_of_one_band_and_valley_in_HSE06": {"electron": {"density_of_states": 1.8, "harmonic_mean": 1.8}, "hole": {"density_of_states": 2.5, "harmonic_mean": 1.7}}}, "notes_on_the_results": {"notes_with_values_in_HSE06_unless_they_name_another_method": ["Sb_Hf(-4) is never the lowest charge (a negative U), by at least 0.19 eV: -1 and -5 are equal at 5.04 eV from the valence band's edge.", "The search for starts, in HSE06 or r²SCAN, met a state well under its own lowest Sb_Hf(-4), at this charge or another, in which the host had rearranged further or another defect had formed. That state wasn't taken as a start.", "The search for starts, in HSE06 or r²SCAN, met a state a little under its own lowest Sb_Hf(-5), at this charge or another, in which the host had rearranged further or another defect had formed. That state wasn't taken as a start.", "In HSE06, DD-r²SCAN, HISS and r²SCAN the charge correction of Sb_Hf(-5) is large or fits poorly, so the level is less sure.", "In DD-r²SCAN and HISS the carrier changes its orbital on the defect between the minima. The curves keep to one orbital, so barriers beyond that change are less sure."]}, "run_times": ["HSE06 relaxation and search for lower electronic states in our DFT code, 3 runs (144 atoms): 29 to 42 s each on one H100.", "HSE06 in our DFT code: both charges' relaxations, the points of both curves, and the searches for lower electronic states (144 atoms): 251 s on one H100.", "HSE06 relaxation of the perfect supercell, and band edges in the primitive cell, in our DFT code (144 atoms): 24 s on one H200.", "HSE06 electron–phonon couplings with the band edges in our DFT code (144 atoms): 145 s on one H100.", "DD-r²SCAN in our DFT code: both charges' relaxations, the points of both curves, and the searches for lower electronic states (144 atoms): 323 s on one H100.", "DD-r²SCAN relaxation of the perfect supercell, and band edges in the primitive cell, in our DFT code (144 atoms): 24 s on one H200.", "HISS in our DFT code: both charges' relaxations, the points of both curves, and the searches for lower electronic states (144 atoms): 330 s on one H100.", "HISS relaxation of the perfect supercell, and band edges in the primitive cell, in our DFT code (144 atoms): 34 s on one H200.", "r²SCAN in our DFT code: both charges' relaxations, the points of both curves, and the searches for lower electronic states (144 atoms): 832 s on 32 vCPUs (AMD EPYC).", "r²SCAN relaxation of the perfect supercell, and band edges in the primitive cell, in our DFT code (144 atoms): 17 s on 32 vCPUs (AMD EPYC)."]}